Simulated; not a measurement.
{"material": "amorphous Hf₆₇Nb₃₃ oxide", "nominal_atomic_percent": {"Hf": 21.17, "Nb": 10.43, "O": 68.4}, "how_its_cells_were_made": "The learned potential PET-MAD-S 1.6 cooled 6 melts of about 99 atoms (starting temperature 4400 to 4500 K) at 96 to 98 K/ps, with its pressure corrected to DFT's, to 45% of their starting temperature, and then to 300 K in a few ps. VASP, in r²SCAN+rVV10 without spin, then relaxed each glass's atoms and volume at 0 K. Springs kept the hot anions from pairing. So fast a quench leaves more disorder than a real glass has, and the composition may really crystallise or unmix.", "cell": "Number 3 of 6. One cell's values scatter about the glass's.", "atoms_in_the_cell": {"Hf": 21, "Nb": 10, "O": 67}, "structure": {"method": "A learned potential's quench, last relaxed in r²SCAN+rVV10 by our DFT code.", "cubic_cell_side_angstrom": 10.926, "positions_angstrom": {"Hf": [[5.02, 4.53, 5.63], [9.14, 1.76, 0.84], [2.48, 7.51, 7.17], [1.1, 10.56, 1.54], [1.07, 4.26, 8.06], [6.14, 2.51, 1.18], [9.95, 10.85, 4.21], [3.43, 2.37, 10.54], [9.82, 10.08, 9.22], [6.28, 7.7, 7.12], [4.18, 7.42, 3.99], [1.68, 5.34, 4.23], [0.94, 4.24, 0.49], [6.59, 10.4, 10.08], [1.65, 7.23, 1.32], [9.1, 2.99, 8.71], [4.28, 10.33, 1.9], [0.21, 2.71, 5.43], [10.14, 6.39, 9.24], [4.47, 7.8, 9.93], [2.18, 10.55, 4.97]], "Nb": [[8.09, 2.65, 4.3], [1.87, 10.63, 9.29], [3.12, 2.57, 3.27], [7.93, 0.25, 6.65], [9.09, 8.92, 1.66], [6.92, 4.87, 10.11], [5.36, 10.24, 5.08], [9.23, 5.89, 5.67], [4.55, 1.32, 7.38], [6.81, 6.25, 2.65]], "O": [[7.93, 0.8, 4.61], [0.46, 9.95, 10.53], [10.87, 6.34, 4.97], [6.22, 8.7, 8.91], [9.57, 1.32, 9.83], [3.87, 10.63, 6.43], [5.97, 0.93, 6.09], [8.01, 3.23, 10.78], [9.98, 1.91, 3.91], [3.11, 6.36, 5.61], [8.76, 9.36, 3.41], [2.41, 7.07, 3.23], [6.57, 3.43, 5.0], [3.01, 1.24, 8.64], [9.94, 8.24, 8.68], [9.96, 0.1, 1.81], [7.36, 4.09, 8.5], [3.28, 1.5, 4.82], [8.11, 5.83, 3.97], [8.38, 2.02, 7.04], [3.16, 6.86, 0.15], [4.64, 1.06, 0.72], [0.49, 10.77, 8.13], [2.62, 3.17, 1.27], [10.57, 4.21, 9.62], [3.49, 4.28, 4.19], [8.21, 7.22, 6.45], [4.93, 2.65, 2.76], [5.53, 7.76, 2.5], [1.82, 8.99, 6.12], [9.36, 3.88, 5.23], [9.82, 5.25, 7.47], [5.76, 10.7, 3.32], [5.04, 8.3, 5.58], [2.77, 9.02, 9.05], [10.68, 2.9, 1.16], [8.46, 9.6, 10.85], [6.87, 9.56, 6.11], [1.23, 6.3, 8.16], [5.64, 6.19, 9.96], [10.84, 2.71, 7.51], [1.29, 3.28, 3.76], [0.78, 10.06, 3.55], [7.87, 2.65, 2.45], [7.98, 10.59, 8.47], [10.89, 8.48, 1.6], [2.19, 3.77, 9.68], [5.95, 5.79, 6.71], [2.58, 9.21, 1.39], [2.03, 0.81, 10.92], [5.12, 9.43, 0.21], [5.22, 3.38, 10.54], [1.14, 5.37, 2.17], [8.11, 7.35, 1.66], [2.66, 0.66, 2.52], [4.28, 7.34, 7.96], [5.63, 0.85, 8.82], [3.72, 9.53, 3.91], [5.46, 5.82, 4.02], [0.42, 6.28, 10.86], [8.38, 6.04, 10.1], [1.44, 4.25, 6.09], [7.19, 0.84, 0.59], [9.47, 10.35, 6.14], [6.58, 4.88, 1.42], [4.41, 3.13, 7.05], [0.65, 0.79, 5.51]]}}, "density": {"method": "The volume that VASP's r²SCAN+rVV10 gave after the learned potential's quench.", "known_error": "It was 4% from the measured density (root mean square) in 45 oxide glasses and dense films.", "g_per_cm3": 7.32}, "thermal_conductivity": {"method": "Calculated by the harmonic theory of Allen and Feldman, in r²SCAN+rVV10 without spin, by our plane-wave PAW DFT code. That relaxed the cell's atoms again at its volume, to 0.003 eV/Å, and found its force constants by perturbation theory, at 500 eV and Γ. They were interpolated to 4×4×4 wavevectors, with the long-ranged forces of the Born charges. A mode's diffusivity sums its couplings to the others by the heat flux, and we gave that sum's delta function a Gaussian's standard deviation of 1.1 meV, which is four spacings of the lower half of the modes. The modes have Bose–Einstein statistics, and the structure is frozen at every temperature. Anharmonicity, the long free paths of sound waves, any electrons' heat and a film's interfaces are left out.", "known_error": "It usually reads low, and it failed its check on films. For about 55 bulk oxide glasses at room temperature, it gave a median 0.8 of the measured value, and 0.65 to 1.1 for eight in ten. About a quarter of those were measured as diffusivities, which we multiplied by our own heat capacities. For 19 oxide and nitride films the median was 0.8 too, but that range was 0.5 to 1.6, and it predicted the changes between one laboratory's films no better than assuming none. In–Zn and In–Ga–Zn oxides read 0.45 to 0.75, and no oxide of Hf or Zr could be checked. Other temperatures are nearly unchecked, and the cold values can be much lower still, as Si₃N₄'s was at 100 K.", "at_300_k_w_per_m_k": 0.774, "along_x_y_and_z_at_300_k_w_per_m_k": [0.815, 0.733, 0.776], "by_temperature_w_per_m_k": {"100 K": 0.386, "150 K": 0.527, "200 K": 0.634, "250 K": 0.715, "300 K": 0.774, "400 K": 0.852, "500 K": 0.897, "600 K": 0.924}}, "dielectric_response": {"method": "Perturbation theory in r²SCAN+rVV10 by our DFT code, on a shifted 2×2×2 mesh, with the ions' part from the harmonic modes at Γ. One soft mode can dominate that part in a cell.", "known_error": "These weren't themselves checked against measurements. In 356 oxide cells both constants were a median 2% above those of a method in VASP, whose static constant erred by about 25% against measured oxides. That one was 1.6 to 1.8 times too high for five of nine films with much La or Zr, and only 0.4 to 0.6 of the four highest measured constants, those of Nb₂O₅, SrTa₂O₆, LaLuO₃ and a bismuth borate.", "electronic_dielectric_constant": 4.35, "static_dielectric_constant": 18.5, "mean_born_charges_e": {"Hf": 5.18, "Nb": 5.69, "O": -2.47}}, "run_times": ["r²SCAN+rVV10 relaxation, perturbation theory with a field and Allen–Feldman sums in our DFT code (98 atoms): 859 s on 16 vCPUs (AMD EPYC)."]}